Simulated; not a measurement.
{"formula": "NaPbPdO4", "space_group": "C2/c", "property": "Bader charges", "method": {"name": "r²SCAN, with Bader's analysis of the density", "program": "our DFT code", "known_error": "In our tests on over 100 crystals, our DFT code's and VASP's mean charges of an element differed by 0.01 e in the median, and by about 0.3 e at most, in perchlorates, where our DFT code's match a calculation with all the electrons."}, "notes": ["Sites are numbered by element in the order of the structure's list, and are given only where an element's atoms differ by 0.05 e or more.", "A Bader charge is not an oxidation state: in a salt it's usually smaller, and in an alloy it also counts how the atoms share the space.", "Our own script averages the atoms' charges, and gives any maximum of the density on a bond between two like atoms of a non-metal or metalloid to those atoms.", "The values leave out spin–orbit coupling.", "The remaining notes are on the crystal's structure and ground state.", "r²SCAN can choose the wrong magnetic order, or give one to a crystal that really has none."], "caution": "The crystal's structure or ground state is in some doubt; see the notes after the results.", "structure": {"cell": {"a": 9.195, "b": 8.87, "c": 6.646, "beta": 133.14}, "sites": [["Na", "4e", 0, 0.3682, 0.25], ["Pb", "4c", 0.25, 0.25, 0], ["Pd", "4a", 0, 0, 0], ["O", "8f", 0.011, 0.2284, 0.5397], ["O", "8f", 0.2113, 0.0086, 0.9824]], "relaxed_in": "r²SCAN", "starting_structure": "a calculated one from the Alexandria database"}, "values": {"mean_charges_e": {"Na": 0.88, "Pb": 2.02, "Pd": 1.26, "O": -1.04}, "charges_of_unlike_sites_e": {"O1": -1.08, "O2": -1.01}, "mean_basin_volumes_Å3": {"Na": 9.3, "Pb": 15.0, "Pd": 13.3, "O": 15.3}}, "ground_state": {"method": "r²SCAN", "program": "our DFT code", "energy_above_hull_meV_per_atom": 54, "magnetic_order": "antiferromagnetic"}, "notes_on_the_results": {"notes": ["The remaining notes are on the crystal's structure and ground state.", "The crystal's relaxation began in space group Imma with 14 atoms in the primitive cell, and didn't keep that symmetry.", "Without a U, the gap in r²SCAN of a compound with moments on an open d shell can be several times too narrow."]}, "run_times": {"this_property": ["Our DFT code, r²SCAN single point with Bader charges (28 atoms, 256 k-points, spin-polarised): 3.5 min on 16 vCPUs (Intel Xeon)."]}}